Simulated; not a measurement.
{"formula": "Ba4Bi2O", "space_group": "I4mm", "property": "point defect", "of": {"defect": "Gd on Ba's site", "site": ["Ba", "4b", 0, 0.5, 0.1632]}, "method": {"name": "r²SCAN+rVV10 supercell at one k-point, searched from several starting structures in PBEsol, relaxed in VASP, given its energies by single points in our DFT code, corrected for its size, and set against HSE06's band edges, with the 4f electrons of Gd held in the core, as many as Gd³⁺ has, but only in VASP", "program": "VASP 6.6.1 for the supercells' structures, with our DFT code for their energies, our DFT code for the band edges and the permittivity, and pydefect 0.10.1 for the correction", "known_error": "This sort of defect wasn't checked systematically, but donors' levels deeper than 0.1 eV were 0.4 eV from measured ones on average, and anion vacancies' 0.6 eV; any level at which the 4f shell of Gd gains or loses an electron is missing, and so is any charge that needs one; formation energies were 0.5 eV off for Schottky and Frenkel pairs, nearly all in halides, and a like calculation of neutral oxygen vacancies was 0.8 eV off. All those tests but the oxygen vacancies' had VASP's energies for the supercells, and not our DFT code's. The cells weren't relaxed again in our DFT code, which would usually change the energies only slightly."}, "notes": ["Only the nearest neighbours are listed, so longer bonds may be left out.", "The remaining notes are on the crystal's structure and ground state.", "The ground state's two gaps alone don't show whether spin–orbit coupling has inverted the bands.", "Without spin–orbit coupling, the gap in r²SCAN+rVV10 of a compound of Pb, Bi or Po can be far wider than the real one, as it is in PbTe and Bi₂Te₃.", "With spin–orbit coupling a gap in r²SCAN+rVV10 is usually too narrow, unless the bands are inverted, so it needn't be nearer the real one than the gap without."], "caution": "Some of these results are doubtful; see the notes after them.", "structure": {"cell": {"a": 5.26, "c": 18.766}, "sites": [["Ba", "2a", 0, 0, 0], ["Ba", "2a", 0, 0, 0.3436], ["Ba", "4b", 0, 0.5, 0.1632], ["Bi", "2a", 0, 0, 0.5276], ["Bi", "2a", 0, 0, 0.8023], ["O", "2a", 0, 0, 0.144]], "relaxed_in": "r²SCAN+rVV10", "starting_structure": "a calculated one from the Materials Project"}, "values": {"host_band_gap_eV": 1.07, "stable_charges": [1, 0], "further_charges_may_be_stable": true, "transition_levels": [{"charges": "+1/0", "above_valence_band_eV": 1.06, "below_conduction_band_eV": 0.01, "kind": "shallow donor"}], "formation_energy_with_fermi_level_at_valence_band_top_eV": {"+1": -0.12, "0": 0.94}, "formation_energy_with_fermi_level_in_mid_gap_eV": 0.42, "growth_for_these_energies": {"favours_the_defect": "most", "chemical_potentials_from_elements_at_0_K_eV": {"Gd": -0.59, "Ba": -0.08}, "in_equilibrium_with": ["solid Ba₅Bi₃ from the Materials Project", "solid Gd₂O₃ from the Materials Project"]}}, "ground_state": {"method": "r²SCAN+rVV10", "program": "our DFT code", "energy_above_hull_meV_per_atom": 0, "magnetic_order": "none"}, "notes_on_the_results": {"notes": ["Charges from +1 to −1 were calculated, in a supercell of 56 atoms whose images lie 10.5 Å apart. There, at one mean-value k-point, away from Γ, VASP relaxed eleven defect structures with PBEsol, and then, with r²SCAN+rVV10, the best at each charge that the defect held. A relaxation stops, often at its first step in the second functional, once it is predicted to gain under 4 meV more in the first or 8 meV in the second, and that gain is counted. One that runs out of steps may have up to 50 meV left. The size correction (after Kumagai and Oba) uses a static permittivity of 19 to 24 by axis. Of three sites it is on the one that is lowest at a charge of +1, by 0.66 and 1.65 eV in PBEsol. Its other charges were started only there, and on another site its levels may differ.", "Aligned by the mean electrostatic potential, HSE06's valence-band top lies 0.18 eV below r²SCAN+rVV10's, and its conduction-band bottom 0.12 eV above r²SCAN+rVV10's, whose gap is 0.78 eV with the supercell's settings. These values leave out spin–orbit coupling, which narrows the ground state's gap by 0.52 eV. Unless it is said below, a deep level stays put while those edges move, so its depth changes by that edge's shift.", "The formation energies and levels are from single points in our DFT code with r²SCAN+rVV10, at the same k-point, on the structures that VASP relaxed: the perfect cell's and the defect's at charges of +1 and −1. The elements' energies are our DFT code's too, as the chemical potentials are. The structures, the spins, the orbitals that decide which states count and the band masses are VASP's. So are r²SCAN's own gap and band edges above. Any other structure's energy is VASP's, plus the two codes' difference at the nearest of those charges. In our DFT code, Gd's seven 4f electrons are in the valence, with their spins parallel to any others.", "The level (+1/0) is shallow: no deeper state of its electron was found by a search that began in PBEsol, and a hydrogen-like model with a calculated band mass of 0.22 free-electron masses binds it by under 0.01 eV.", "At a charge of +1, it has 2 O at 2.26 Å and 4 Bi at 3.48 to 3.61 Å, where Ba had 2 O at 2.65 Å and 4 Bi at 3.66 to 3.71 Å.", "In VASP the 4f electrons of Gd are held in the core, so any band edge, level or trapping that they would bring is left out. At a charge of −1 the extra electrons spread widely from each of the search's usual starting structures that settled in PBEsol, whose conduction band lies too low. So three distorted starting structures were relaxed again at a k-point where that band lies 0.24 eV higher. None gave a settled structure with those electrons localised in the gap. A DX centre isn't ruled out.", "With the Fermi level at the valence-band top, the formation energy is 2.88 eV at a charge of −1. By these runs that charge is never stable, and in a larger cell the defect may not keep it.", "O₂ is taken as no richer than at 1000 K and 1 bar, and all else is at 0 K. With the Fermi level less than 0.12 eV above the valence-band top its energy is below zero, so it would form until it had pushed the Fermi level back."]}, "run_times": {"this_property": ["Our DFT code, r²SCAN single point, 2 runs (7 atoms): 6 s (36 k-points) and 18 s (147 k-points) on 4 vCPUs (Intel Xeon).", "Our DFT code, r²SCAN single point with band energies, 2 runs (7 atoms, 100 k-points): 8 s (bands at 3 k-points) and 15 s (bands at 59 k-points) on 4 vCPUs.", "Our DFT code, HSE06 single point with band energies (7 atoms, 75 k-points, bands at 1 k-point): 65 s on 16 vCPUs (AMD EPYC).", "Our DFT code, r²SCAN single point with band energies (7 atoms, 64 k-points, bands at 4 k-points): 9 s on 4 vCPUs (AMD EPYC).", "Our DFT code, r²SCAN DFPT Γ-point phonons, permittivity and Born charges with their ground state (7 atoms, 100 k-points, 600-point k-mesh for the density and further k-points of its own for the field's response): 52 s on 16 vCPUs (AMD EPYC).", "pydefect, finite-size charge corrections, 14 runs: 2 to 3 s each on 4 vCPUs, summing to 31 s.", "Our DFT code, r²SCAN+rVV10 single point, 4 runs (56 atoms, 1 k-point): from 46 s to 2.2 min (spin-polarised, charged cell) on 4 vCPUs (Intel Xeon), summing to 6.5 min.", "Our DFT code, r²SCAN+rVV10 single point with band energies (7 atoms, 64 k-points, bands at 4 k-points): 18 s on 4 vCPUs (Intel Xeon).", "Its runs, timed or not, include those on the perfect crystal, and any on an element, but not those behind its hull of competing phases."]}}